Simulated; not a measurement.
{"material": "amorphous Hf₅₂Al₂₄Zr₂₄ oxide", "family": "amorphous high-κ oxides", "design": {"base": "Hf", "second": "Zr", "second_percent": 24, "third": "Al", "third_percent": 24, "fourth": null, "fourth_percent": 0, "nitrogen": 0}, "nominal_atomic_percent": {"Al": 8.33, "Hf": 18.06, "O": 65.28, "Zr": 8.33}, "method": "One cell of this glass, which learned potentials quenched from the melt and DFT then relaxed. One cell's values scatter about the glass's. Springs kept the hot anions from pairing. So fast a quench leaves more disorder than a real glass has, and the composition may really crystallise or unmix. VASP then calculated the cells in r²SCAN+rVV10 at one k-point, without spin. A cell counts as relaxed if no force is over 0.15 eV/Å. A learned potential proposes how the ions follow a strain or a field, and directions in which it slides are pinned. That can leave one cell's modulus a fifth too high. The moduli are Voigt's averages, an upper bound. Neighbours are counted within 1.32 times the cation's usual distance to its three nearest anions, and their means are over the cations. The mean bond length averages each kind of bond's median. The formation energy is from the elements' crystals and molecules, whose runs had their own cutoff and k-meshes, with no correction. The electrons' responses are plain r²SCAN's. The spectrum is of independent electrons on a finer mesh, with the empty bands raised by HSE06's shift. Tauc's line is fitted where α is 30,000 to 200,000 per cm, and no gap is given where it ends well below the cells' lowest transitions. The index is at 633 nm, from ε∞ in a finite field, with that spectrum's dispersion.", "check_against_measurements": {"summary": "Against measurements on dense films and bulk glasses of oxides and oxynitrides, this method's mean error, and its root-mean-square error in a change, were: density 1% low and 5% (45 cases); Young's modulus 18% low and 21% (29 cases); index 1% high and 3% (34 cases); dielectric constant κ 3% low and 37% (76 cases); Tauc gap 13% low and 23% (31 cases, and 1 with no value). Over amorphous materials of all sorts, they were 1% high and 2% for 50 bond lengths, and 1% high and 13% for 53 coordination numbers. No formation energy or thermal conductivity was compared.", "properties": {"density": {"bar": "met", "least_change_taken_as_resolved": "12%"}, "Young's modulus": {"bar": "missed, with an error in a change of 21% (23% among films), against a bar of 11% and 64% for predicting no change", "least_change_taken_as_resolved": "26%"}, "refractive index": {"bar": "missed, with an error in a change of 4.1% among films, against a bar of 3.5% and 19% for predicting no change", "least_change_taken_as_resolved": "7%"}, "dielectric constant κ": {"bar": "missed, with an error in a change of 37% (45% among films), against a bar of 15% and 90% for predicting no change", "least_change_taken_as_resolved": "57%"}, "Tauc gap": {"bar": "missed, with an error in a change of 23%, against a bar of 9% and 39% for predicting no change", "least_change_taken_as_resolved": "26%"}, "mean bond length": {"bar": "missed, with an error in a change of 2.7% among films, against a bar of 2% and 22% for predicting no change", "least_change_taken_as_resolved": "4%"}, "mean coordination number": {"bar": "missed, with an error in a change of 13% (15% among films), against a bar of 10% and 69% for predicting no change", "least_change_taken_as_resolved": "17%"}}}, "atoms_in_the_cell": {"Al": 10, "Hf": 18, "O": 67, "Zr": 8}, "density_g_per_cm3": 7.087, "youngs_modulus_gpa": 142.813, "mean_coordination": 5.972, "mean_bond_length_angstrom": 2.055, "formation_energy_ev_per_atom": -3.574, "bulk_modulus_gpa": 137.027, "shear_modulus_gpa": 53.839, "failures": [], "structure_from_the_learned_potential": {"cubic_cell_side_angstrom": 10.761, "positions_angstrom": {"Al": [[0.563, 5.618, 5.772], [9.448, 0.052, 3.706], [9.508, 7.241, 3.721], [0.966, 5.158, 9.983], [9.754, 3.201, 3.862], [2.014, 8.594, 1.295], [4.761, 3.923, 10.142], [7.783, 2.023, 9.681], [2.538, 3.332, 0.887], [6.95, 3.915, 3.0]], "Hf": [[10.457, 1.328, 1.111], [2.463, 3.888, 4.379], [9.135, 4.666, 0.728], [4.776, 1.922, 4.682], [6.289, 6.893, 1.427], [1.957, 8.167, 5.093], [7.679, 8.325, 6.494], [4.6, 8.79, 7.04], [2.518, 3.505, 7.82], [7.933, 5.088, 6.066], [9.456, 9.077, 1.358], [5.108, 1.679, 8.091], [2.215, 0.561, 6.887], [5.97, 1.786, 1.195], [9.857, 10.409, 8.935], [2.546, 0.197, 10.216], [1.519, 8.164, 8.377], [8.766, 7.15, 9.375]], "O": [[0.382, 4.22, 4.311], [1.141, 10.515, 8.561], [5.223, 5.534, 0.008], [9.562, 5.991, 2.41], [0.355, 7.842, 1.373], [2.714, 10.316, 1.371], [1.827, 6.459, 9.304], [4.469, 10.735, 4.143], [9.807, 3.008, 2.083], [2.506, 9.155, 6.944], [2.881, 4.436, 10.239], [2.653, 6.001, 4.017], [10.32, 8.334, 8.754], [4.631, 0.2, 9.869], [0.527, 4.695, 0.846], [7.089, 0.962, 8.33], [7.402, 3.55, 1.335], [8.407, 9.078, 10.211], [5.703, 10.642, 1.798], [0.07, 10.202, 0.2], [4.511, 3.698, 8.328], [7.228, 0.726, 0.068], [0.409, 0.595, 2.934], [6.369, 8.859, 8.22], [9.756, 8.989, 3.454], [8.482, 7.007, 5.108], [9.635, 1.225, 7.568], [6.11, 5.434, 2.853], [8.089, 3.214, 6.849], [7.877, 6.306, 0.265], [4.473, 4.039, 4.529], [7.558, 8.391, 2.053], [9.402, 1.637, 4.673], [1.051, 2.257, 6.931], [2.072, 4.726, 6.278], [5.309, 8.153, 0.144], [4.238, 2.772, 0.806], [2.133, 8.723, 3.162], [8.221, 4.123, 4.22], [9.484, 1.313, 10.06], [3.843, 7.662, 5.484], [2.946, 1.644, 8.758], [6.127, 2.351, 3.203], [0.374, 6.822, 4.312], [6.113, 5.824, 5.803], [8.934, 0.178, 1.982], [8.766, 9.824, 7.104], [6.079, 1.688, 6.162], [6.091, 2.71, 9.909], [2.442, 8.829, 10.203], [2.357, 4.208, 2.373], [9.968, 4.915, 6.64], [7.799, 10.453, 4.55], [2.86, 1.995, 3.766], [1.593, 10.363, 5.159], [6.057, 8.855, 5.564], [4.265, 0.001, 7.228], [8.754, 3.581, 9.611], [0.817, 3.837, 8.882], [3.919, 7.495, 8.38], [7.96, 6.622, 7.657], [5.25, 7.782, 3.07], [1.0, 7.15, 6.641], [10.039, 5.787, 9.844], [1.612, 1.852, 0.49], [2.706, 6.901, 1.27], [3.504, 2.234, 6.339]], "Zr": [[2.335, 0.081, 3.31], [4.775, 6.154, 4.373], [1.146, 5.99, 2.41], [3.707, 6.794, 10.225], [6.126, 9.592, 3.446], [9.97, 3.189, 7.846], [8.034, 1.037, 6.293], [6.266, 9.81, 10.119]]}}, "structure_relaxed_by_dft": {"cubic_cell_side_angstrom": 10.738, "positions_angstrom": {"Al": [[0.557, 5.609, 5.763], [9.445, 0.052, 3.7], [9.482, 7.22, 3.708], [0.961, 5.153, 9.96], [9.728, 3.202, 3.862], [2.013, 8.58, 1.28], [4.755, 3.914, 10.124], [7.774, 2.012, 9.675], [2.506, 3.349, 0.886], [6.93, 3.899, 2.996]], "Hf": [[10.434, 1.33, 1.114], [2.455, 3.868, 4.398], [9.116, 4.656, 0.727], [4.766, 1.916, 4.682], [6.262, 6.87, 1.421], [1.933, 8.153, 5.076], [7.65, 8.28, 6.483], [4.584, 8.785, 6.995], [2.519, 3.516, 7.819], [7.908, 5.07, 6.074], [9.443, 9.065, 1.354], [5.106, 1.676, 8.084], [2.198, 0.572, 6.856], [5.939, 1.779, 1.191], [9.83, 10.377, 8.908], [2.524, 0.209, 10.186], [1.527, 8.159, 8.348], [8.751, 7.136, 9.363]], "O": [[0.377, 4.22, 4.319], [1.138, 10.491, 8.531], [5.217, 5.521, 0.019], [9.552, 5.968, 2.403], [0.355, 7.824, 1.359], [2.708, 10.298, 1.36], [1.821, 6.449, 9.277], [4.46, 10.707, 4.134], [9.786, 3.009, 2.085], [2.5, 9.156, 6.909], [2.882, 4.433, 10.199], [2.636, 5.985, 4.027], [10.306, 8.31, 8.751], [4.618, 0.204, 9.847], [0.562, 4.651, 0.843], [7.087, 0.932, 8.332], [7.386, 3.542, 1.332], [8.388, 9.069, 10.189], [5.675, 10.605, 1.78], [0.087, 10.186, 0.2], [4.519, 3.691, 8.312], [7.217, 0.725, 0.083], [0.412, 0.585, 2.914], [6.352, 8.829, 8.18], [9.744, 8.968, 3.447], [8.457, 6.974, 5.094], [9.628, 1.199, 7.542], [6.094, 5.416, 2.852], [8.07, 3.192, 6.843], [7.859, 6.295, 0.27], [4.469, 4.028, 4.536], [7.546, 8.365, 2.055], [9.4, 1.634, 4.667], [1.042, 2.276, 6.902], [2.069, 4.737, 6.281], [5.303, 8.136, 0.125], [4.21, 2.775, 0.801], [2.129, 8.693, 3.143], [8.195, 4.111, 4.218], [9.465, 1.301, 10.035], [3.822, 7.658, 5.457], [2.929, 1.643, 8.721], [6.111, 2.334, 3.197], [0.366, 6.807, 4.308], [6.094, 5.839, 5.818], [8.913, 0.184, 1.981], [8.745, 9.775, 7.09], [6.065, 1.679, 6.165], [6.077, 2.693, 9.894], [2.442, 8.817, 10.175], [2.367, 4.199, 2.392], [9.939, 4.908, 6.631], [7.793, 10.435, 4.542], [2.856, 1.988, 3.759], [1.559, 10.34, 5.129], [6.046, 8.826, 5.524], [4.251, 0.02, 7.196], [8.744, 3.565, 9.603], [0.81, 3.829, 8.868], [3.887, 7.501, 8.339], [7.958, 6.588, 7.649], [5.226, 7.764, 3.048], [0.988, 7.142, 6.632], [10.023, 5.778, 9.845], [1.607, 1.857, 0.48], [2.709, 6.885, 1.257], [3.476, 2.253, 6.313]], "Zr": [[2.352, 0.075, 3.297], [4.761, 6.141, 4.369], [1.155, 5.974, 2.412], [3.699, 6.784, 10.189], [6.127, 9.556, 3.426], [9.958, 3.167, 7.823], [8.021, 1.015, 6.281], [6.263, 9.794, 10.092]]}}, "run_times": ["melt and quench on the learned potential PET-MAD-S 1.6 (with VASP's single points, to correct its pressure), 6 runs (98 to 103 atoms): 6,164 to 8,013 s each on 4 vCPUs (AMD EPYC).", "r²SCAN+rVV10 relaxation in VASP, 6 runs (98 to 103 atoms): 296 to 841 s each on 16 vCPUs (AMD EPYC, Intel Xeon).", "r²SCAN response to a field in VASP, 4 runs (98 to 101 atoms): 736 to 2,534 s each on 16 vCPUs (AMD EPYC, Intel Xeon).", "r²SCAN+rVV10 force constants in VASP, 4 runs (98 to 101 atoms): 686 to 895 s each on 16 vCPUs (AMD EPYC).", "r²SCAN+rVV10 elastic constants in VASP, 6 runs (98 to 103 atoms): 698 to 1,223 s each on 16 vCPUs (AMD EPYC, Intel Xeon).", "HSE06 levels in VASP, 4 runs (98 to 101 atoms): 194 to 295 s each on 16 vCPUs (AMD EPYC, Intel Xeon).", "r²SCAN optical spectrum in VASP, 4 runs (98 to 101 atoms): 548 to 759 s each on 16 vCPUs (AMD EPYC)."]}